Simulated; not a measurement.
{"formula": "C9H11Cd2NO13", "space_group": "P-1", "property": "relaxed structure and formation energy", "method": {"name": "r²SCAN+rVV10", "program": "dft", "known_error": "On molecular and organic crystals with hydrogen in our tests, none with a Hubbard U, it put 14 formation energies 0.1 eV per atom below their measured enthalpies, and made volumes 5% too small, on average. Its competing phases and elements may have used any of our builds. Put on one zero, their energies agreed within 0.13 meV per atom in nine of ten, but about one magnetic run in fifty ended in another state."}, "notes": ["The hull is built from a list of measured and predicted phases of these elements, in the same method. Most of those were relaxed by a learned potential and then loosely by DFT, which in a few left the potential's cell as it was.", "The formation energy leaves out zero-point energy, which matters with so much hydrogen.", "An organic compound can lie far above the hull and still keep, since its bonds change only over high barriers.", "The groups are judged by their atoms' distances, and leave out bonds to metals.", "A label such as H1 counts that element's sites, in the structure's order.", "The formation energy is relative to N₂ molecules, H₂ molecules, hcp Cd, graphite and O₂ molecules.", "Our list of phases has no other structure of this formula, so none was compared.", "The gap in r²SCAN+rVV10 is typically 20 to 30% too narrow, by our tests."], "values": {"formation_energy_eV_per_atom": -0.92, "energy_above_hull_meV_per_atom": 102, "cohesive_energy_eV_per_atom": 4.8, "band_gap_eV": 3.28, "gap_is_direct": false, "least_direct_gap_eV": 3.39, "density_g_per_cm3": 2.78, "volume_Å3_per_atom": 9.4, "magnetic_order": "none", "covalent_groups_of_non_metals_per_formula_unit": {"C9HNO8": 1, "H2O": 5}, "dimensions_of_bonding": 3, "is_polar": false, "nearest_neighbours_Å": {"H–O": 0.98, "H–C": 1.08, "C–O": 1.25, "N–C": 1.33, "C–C": 1.39, "Cd–O": 2.26}, "neighbours": {"N": "2 C at 1.33 Å (121° apart) and 1 Cd at 2.36 Å", "H1, H2, H3, H4 and H7": "1 O at 0.98 to 1.00 Å, facing 1 O at 1.68 to 1.74 Å (O–H···O 157 to 175°)", "H5": "1 C at 1.08 Å", "H6, H8, H9, H10 and H11": "1 O at 0.98 Å, facing 1 O at 1.83 to 1.88 Å (O–H···O 153 to 168°)", "Cd1": "7 O at 2.33 to 2.48 Å and 1 N at 2.36 Å", "Cd2": "7 O at 2.26 to 2.56 Å [distorted CdO₇ pentagonal bipyramid]", "C1, C3, C8 and C9": "2 O at 1.25 to 1.27 Å (122 to 126° apart) and 1 C at 1.49 to 1.51 Å", "C2 and C6": "3 C at 1.39 to 1.50 Å", "C4 and C7": "1 N at 1.33 Å and 2 C at 1.39 to 1.51 Å", "C5": "1 H at 1.08 Å and 2 C at 1.39 Å (C–C–C 120°)", "O1, O8, O11 and O12": "2 H at 0.98 to 0.99 Å (107 to 111° apart) and 1 Cd at 2.33 to 2.44 Å", "O2, O3, O6 and O9": "1 C at 1.25 to 1.26 Å and 1 Cd at 2.26 to 2.48 Å (C–O–Cd 91 to 126°)", "O4": "2 H at 0.98 and 1.00 Å (104° apart)", "O5": "1 C at 1.25 Å", "O7, O10 and O13": "1 C at 1.25 to 1.27 Å and 2 Cd at 2.30 to 2.56 Å"}, "shortest_distances_of_other_pairs_Å": {"Cd–C": 2.73, "Cd–Cd": 3.67}, "lowest_mixture_of_other_formulas": [{"formula": "CdCO3", "space_group": "R-3c", "share_of_atoms": 0.278, "formation_energy_eV_per_atom": -1.547, "structure_is_from": "the Materials Project"}, {"formula": "NH4HCO3", "space_group": "Pccn", "share_of_atoms": 0.278, "formation_energy_eV_per_atom": -0.965, "structure_is_from": "the Materials Project"}, {"formula": "H2O", "space_group": "R-3", "share_of_atoms": 0.25, "formation_energy_eV_per_atom": -1.067, "structure_is_from": "the Materials Project"}, {"formula": "C", "share_of_atoms": 0.153}, {"formula": "CO2", "space_group": "Pa-3", "share_of_atoms": 0.042, "formation_energy_eV_per_atom": -1.384, "structure_is_from": "the Materials Project"}], "energy_above_that_mixture_meV_per_atom": 102}, "structure": {"cell": {"a": 8.226, "b": 8.444, "c": 11.397, "alpha": 89.91, "beta": 69.97, "gamma": 67.08}, "sites": [["N", "2i", 0.238, 0.4476, 0.0107], ["H", "2i", 0.0182, 0.2031, 0.5582], ["H", "2i", 0.0043, 0.2875, 0.4311], ["H", "2i", 0.0321, 0.0349, 0.7181], ["H", "2i", 0.1643, 0.1334, 0.682], ["H", "2i", 0.2143, 0.8496, 0.8477], ["H", "2i", 0.2107, 0.3183, 0.5037], ["H", "2i", 0.2838, 0.9035, 0.5177], ["H", "2i", 0.3846, 0.8926, 0.3705], ["H", "2i", 0.4109, 0.2546, 0.5181], ["H", "2i", 0.4097, 0.1403, 0.3154], ["H", "2i", 0.4575, 0.0095, 0.8007], ["Cd", "2i", 0.2666, 0.1987, 0.1115], ["Cd", "2i", 0.353, 0.5576, 0.4034], ["C", "2i", 0.1838, 0.6125, 0.7129], ["C", "2i", 0.2075, 0.5976, 0.8376], ["C", "2i", 0.2124, 0.2937, 0.8444], ["C", "2i", 0.2156, 0.4539, 0.9005], ["C", "2i", 0.2221, 0.7353, 0.8931], ["C", "2i", 0.2455, 0.7268, 0.0083], ["C", "2i", 0.2565, 0.5773, 0.063], ["C", "2i", 0.2599, 0.8784, 0.0643], ["C", "2i", 0.3019, 0.5493, 0.1795], ["O", "2i", 0.0219, 0.6882, 0.4781], ["O", "2i", 0.0199, 0.6735, 0.7115], ["O", "2i", 0.113, 0.9961, 0.1429], ["O", "2i", 0.1239, 0.0556, 0.6446], ["O", "2i", 0.2023, 0.2952, 0.7372], ["O", "2i", 0.2268, 0.1694, 0.9075], ["O", "2i", 0.312, 0.4119, 0.225], ["O", "2i", 0.345, 0.2932, 0.4589], ["O", "2i", 0.333, 0.6661, 0.2249], ["O", "2i", 0.3338, 0.5765, 0.6156], ["O", "2i", 0.3792, 0.8229, 0.4395], ["O", "2i", 0.4107, 0.0524, 0.2588], ["O", "2i", 0.4148, 0.8925, 0.0201]], "relaxed_in": "r²SCAN+rVV10", "before_relaxation": {"source": "a measured one from the Crystallography Open Database", "space_group": "P-1", "cell": {"a": 8.399, "b": 8.535, "c": 11.488, "alpha": 89.33, "beta": 69.01, "gamma": 67.27}, "sites": [["N", "2i", 0.2397, 0.4479, 0.0143], ["H", "2i", 0.0027, 0.2167, 0.5464], ["H", "2i", 0.005, 0.2784, 0.4399], ["H", "2i", 0.0477, 0.044, 0.708], ["H", "2i", 0.1639, 0.1186, 0.6776], ["H", "2i", 0.2144, 0.8329, 0.86], ["H", "2i", 0.2226, 0.3241, 0.5041], ["H", "2i", 0.2835, 0.9015, 0.4959], ["H", "2i", 0.3666, 0.8837, 0.3847], ["H", "2i", 0.3878, 0.2622, 0.512], ["H", "2i", 0.4134, 0.1251, 0.3024], ["H", "2i", 0.4854, 0.0062, 0.7846], ["Cd", "2i", 0.2637, 0.1992, 0.1101], ["Cd", "2i", 0.352, 0.5616, 0.4077], ["C", "2i", 0.1887, 0.6156, 0.7173], ["C", "2i", 0.2114, 0.5992, 0.8421], ["C", "2i", 0.2171, 0.297, 0.8482], ["C", "2i", 0.2202, 0.4563, 0.9038], ["C", "2i", 0.2237, 0.7347, 0.898], ["C", "2i", 0.25, 0.7236, 0.0111], ["C", "2i", 0.2591, 0.5767, 0.0663], ["C", "2i", 0.2663, 0.8755, 0.0643], ["C", "2i", 0.3002, 0.5451, 0.183], ["O", "2i", 0.0275, 0.6943, 0.4842], ["O", "2i", 0.0287, 0.6759, 0.7175], ["O", "2i", 0.1222, 0.9917, 0.1425], ["O", "2i", 0.1272, 0.0593, 0.648], ["O", "2i", 0.2084, 0.2984, 0.7422], ["O", "2i", 0.2284, 0.1749, 0.9117], ["O", "2i", 0.3012, 0.4118, 0.2286], ["O", "2i", 0.3328, 0.3056, 0.4657], ["O", "2i", 0.3382, 0.654, 0.227], ["O", "2i", 0.3385, 0.5752, 0.6188], ["O", "2i", 0.3699, 0.8237, 0.4409], ["O", "2i", 0.4057, 0.058, 0.2566], ["O", "2i", 0.4194, 0.8872, 0.0181]]}}, "measured": ["Measured at an unlisted temperature: a = 8.399 Å, b = 8.535 Å, c = 11.488 Å, α = 89.33°, β = 69.01° and γ = 67.27° (Yan et al., Acta Crystallographica C, 2010; COD 2017590). The relaxed volume is 3.5% smaller. In the measured cell, the relaxed fractional coordinates put every atom but H within 0.13 Å of its measured place, and every H within 0.26 Å. A measured place of H is often rough, above all where it was found with X-rays, which hardly see H and put it too near the atom that it is bonded to."], "notes_on_the_results": {"notes": ["DFT reaches this structure both by itself and after a learned potential has taken the relaxation's first steps. No distortion of lower symmetry was looked for, except any that an order of spins or orbitals brings, so the crystal may be unstable against one.", "Through its 1 N and 7 O, Cd1 shares an edge with 1 Cd, and a corner with 1 Cd. Through its 7 O, Cd2 shares an edge with 1 Cd, and a corner with 1 Cd. That count leaves out C.", "No moments survive from a start with parallel spins.", "The band gap is indirect, from the zone-boundary point k = (0, 0.5, −0.5) to the zone-boundary point k = (0.5, 0, 0.5). The least direct gap lies at the zone-boundary point k = (0.5, 0.5, 0). Here k is in the reciprocal axes of the conventional cell."]}, "run_times": {"relaxation_and_ground_state": ["The learned potential PET-MAD, first guess at the structure, which DFT may not use (72 atoms): 39 s on 4 vCPUs (AMD EPYC).", "r²SCAN+rVV10 single point, 2 runs (72 atoms, 18 k-points, spin-polarised): 20 to 21 s each on 16 vCPUs (AMD EPYC).", "r²SCAN+rVV10 relaxation, 3 runs (72 atoms): from 30 s (12 k-points, 9 steps) to 34 s (18 k-points, 10 steps) on 16 vCPUs (AMD EPYC), summing to 94 s.", "r²SCAN+rVV10 single point with band energies, 3 runs (72 atoms, 18 k-points): from 15 s (bands at 15 k-points) to 44 s (bands at 84 k-points) on 16 vCPUs (AMD EPYC), summing to 92 s.", "Together these used 63 vCPU-minutes."]}}